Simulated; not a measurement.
{"formula": "Y10NiAl3", "space_group": "P6_3/mmc", "property": "vacancy", "of": {"defect": "Al vacancy", "charge": 0}, "method": {"name": "r²SCAN supercell, relaxed in a fixed cell", "program": "dft", "known_error": "In 25 pure metals the vacancy's energy was 0.3 eV from the measured one on average and up to 1.1 eV off; no alloy or metallic compound was checked, and of magnetic compounds only two oxides, whose O vacancies were 0.3 and 0.9 eV too high."}, "notes": ["It is in a ferromagnetic supercell of 56 atoms that repeats every 9.7 Å.", "In the compound the chemical potential of Al is at most its element's, and wherever it is lower, the vacancy costs less by as much."], "caution": "The crystal's structure or ground state is in some doubt; see the notes after the results.", "values": {"formation_energy_with_its_atom_put_in_its_element_eV": 1.76, "the_same_with_no_atom_moved_eV": 2.27, "element_as": "fcc Al (space group Fm-3m)", "change_of_net_moment_muB": -1.5}, "structure": {"cell": {"a": 9.696, "c": 9.453}, "sites": [["Y", "2a", 0, 0, 0], ["Y", "6h", 0.5438, 0.0876, 0.25], ["Y", "12k", 0.2076, 0.4152, 0.0641], ["Ni", "2c", "1/3", "2/3", 0.25], ["Al", "6h", 0.883, 0.766, 0.25]], "relaxed_in": "r²SCAN", "starting_structure": "a calculated one from the Materials Cloud three-dimensional crystals database, as copied in the data set Massive Atomic Diversity"}, "ground_state": {"method": "r²SCAN", "program": "dft", "energy_above_hull_meV_per_atom": 4, "magnetic_order": "ferromagnetic", "kind_of_order_is_decided_in_this_method": false}, "notes_on_the_results": {"notes": ["Relaxing moves the nearest atoms: 10 Y by between 0.50 Å inwards and 0.12 Å outwards; 2 Al by 0.24 Å outwards.", "A learned potential (PET-OMat) gave DFT its first guess, and found no other low minimum by pushing the atoms around this vacancy. From the undistorted crystal, DFT reached the same energy.", "The remaining notes are on the crystal's structure and ground state.", "The magnetic order is undecided, since the lowest states are too close to rank with confidence. DFT often gives a metal weak moments that the real one lacks, so this one's may not be real."]}, "run_times": {"this_property": ["The learned potential PET-OMat, relaxations of a supercell with a vacancy (55 atoms, 1 defect position): 21 s on 16 vCPUs (Intel Xeon).", "r²SCAN relaxation in a fixed cell, 3 runs (18 k-points, spin-polarised): from 3.4 min (56 atoms, 5 steps) to 6.3 min (55 atoms, 5 steps) on 16 vCPUs, summing to 15 min.", "r²SCAN single point, 4 runs (spin-polarised): from 33 s (28 atoms, 36 k-points) to 9.2 min (55 atoms, 108 k-points) on 16 vCPUs (Intel Xeon), summing to 16 min.", "Together these used 8.5 vCPU-hours.", "Its runs, timed or not, include those on the perfect crystal, but not any shared ones behind its element's energy."]}}